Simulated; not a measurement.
{"formula": "WCoPt", "space_group": "Imm2", "property": "electric field gradients and quadrupole couplings", "method": {"name": "r²SCAN", "program": "dft", "known_error": "These runs use the DFT code's usual PAW data, as the ground state did."}, "notes": ["The gradients are for atoms at rest. Vzz is the tensor's principal value of largest size. A coupling is the size of eQVzz/h, for the isotope's tabulated quadrupole moment Q (Stone, IAEA, INDC(NDS)-0833, 2021).", "Spin–orbit coupling is left out, which can move the gradients at and beside W and Pt. In our tests it moved some heavy elements' by next to nothing, and Bi's in Bi₂Se₃ by over half.", "We haven't compared a gradient at W and Pt with measurement, so the known error doesn't cover it.", "The gradients are those of the magnetic state, whose order, uneven filling of the orbitals or slight distortion can give a site a gradient or an asymmetry that the structure's symmetry forbids. Where it makes a site's atoms differ, the largest is given. An NQR line leaves out the hyperfine field of that order, which would split it.", "The remaining notes are on the crystal's structure and ground state.", "r²SCAN puts the magnetic metals Cr, Fe and Co too low in energy beside many of their compounds, so one that has been made can seem unstable, most of all where that element is among its competing phases.", "r²SCAN can give a metal moments that are too large, or that the real one lacks, and can choose the wrong order."], "caution": "Some of these results are doubtful; see the notes after them.", "values": {"sites": {"W": {"Vzz_1e21_V_per_m2": -6.29, "asymmetry": 0.09}, "Co": {"Vzz_1e21_V_per_m2": -6.61, "asymmetry": 0.06, "isotope": "59Co", "quadrupole_coupling_size_MHz": 67.1, "highest_NQR_line_MHz": 14.4}, "Pt": {"Vzz_1e21_V_per_m2": -6.2, "asymmetry": 0.65, "Vzz_axis": "along c (along its bonds to Co and W)"}}}, "structure": {"cell": {"a": 2.748, "b": 3.694, "c": 8.173}, "sites": [["W", "2a", 0, 0, 0], ["Co", "2a", 0, 0, 0.3473], ["Pt", "2a", 0, 0, 0.6758]], "relaxed_in": "r²SCAN", "starting_structure": "a calculated one from the Alexandria database"}, "ground_state": {"method": "r²SCAN", "program": "dft", "energy_above_hull_meV_per_atom": 95, "magnetic_order": "antiferromagnetic"}, "notes_on_the_results": {"notes": ["By Löwdin's projections in the DFT code, Pt's d orbitals hold 8.84 electrons, and dxy + dx²−y² − (dxz + dyz)/2 − dz² is +0.05, with z along the axis of Vzz. These counts move charge from anions to cations, so they compare only between sites with like neighbours, and to about 0.03 electron. A positive imbalance makes Vzz more positive, but uneven p orbitals, which aren't counted, often outweigh it.", "The gradient at Pt is what is left of large parts that cancel.", "At W and Co, a coarser mesh of k-points may change the gradient by up to a quarter, or by 0.04 × 10²¹ V/m² where it is small."]}, "run_times": {"this_property": ["r²SCAN single point with electric field gradients (6 atoms, 4,500 k-points, spin-polarised): 59 s on 16 vCPUs (Intel Xeon).", "r²SCAN single point with electric field gradients on a coarser k-mesh as a check (6 atoms, 2,304 k-points, spin-polarised): 93 s on 16 vCPUs (Intel Xeon).", "r²SCAN single point (6 atoms, 3,200 k-points, spin-polarised): 1.7 min on 16 vCPUs (AMD EPYC).", "Together these used 67 vCPU-minutes."]}}